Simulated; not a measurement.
{"formula": "LaTbNBr3", "space_group": "C2/m", "property": "electric field gradients and quadrupole couplings", "method": {"name": "r²SCAN+rVV10", "program": "our DFT code", "known_error": "In our tests on 74 crystals, 83 quadrupole couplings of various elements lay typically 10% from the measured ones, and within 25% four times in five, though small ones can be far off."}, "notes": ["The gradients are for atoms at rest. Vzz is the tensor's principal value of largest size. A coupling is the size of eQVzz/h, for the isotope's tabulated quadrupole moment Q (Stone, IAEA, INDC(NDS)-0833, 2021). A site's number counts its element's sites in the structure's order.", "Any hyperfine field from the 4f moments of Tb is left out.", "The remaining notes are on the crystal's structure and ground state.", "Tb is calculated as trivalent, with its 4f electrons held in the core, so their moment and levels are left out. Its PAW file is pslibrary's, regenerated with an added f projector that was set by agreement with VASP.", "The gap in r²SCAN+rVV10 is usually too narrow, but the 4f levels that are left out, above all Pr's and Tb's, can really lie inside a wide gap, and make the real one narrower still."], "caution": "Some of these results are doubtful; see the notes after them.", "values": {"sites": {"La": {"Vzz_1e21_V_per_m2": 10.0, "asymmetry": 0.95, "isotope": "139La", "quadrupole_coupling_size_MHz": 50.0, "highest_NQR_line_MHz": 9.66}, "Tb": {"Vzz_1e21_V_per_m2": null}, "N": {"Vzz_1e21_V_per_m2": 1.56, "asymmetry": 0.15, "isotope": "14N", "quadrupole_coupling_size_MHz": 0.772, "highest_NQR_line_MHz": 0.608}, "Br1": {"Vzz_1e21_V_per_m2": 7.66, "asymmetry": 0.46, "Vzz_axis": "at 46° to its shortest bond (to Tb)", "isotope": "79Br", "quadrupole_coupling_size_MHz": 57.2, "highest_NQR_line_MHz": 29.6}, "Br2": {"Vzz_1e21_V_per_m2": 8.4, "asymmetry": 0.44, "Vzz_axis": "at 49° to its shortest bond (to Tb)", "isotope": "79Br", "quadrupole_coupling_size_MHz": 62.7, "highest_NQR_line_MHz": 32.3}, "Br3": {"Vzz_1e21_V_per_m2": 2.82, "asymmetry": 0.94, "Vzz_axis": "at 31° to its shortest bond (to La)", "isotope": "79Br", "quadrupole_coupling_size_MHz": 21.0, "highest_NQR_line_MHz": 11.9}}}, "structure": {"cell": {"a": 16.838, "b": 4.01, "c": 11.191, "beta": 119.42}, "sites": [["La", "4i", 0.1331, 0, 0.2875], ["Tb", "4i", 0.4171, 0, 0.043], ["N", "4i", 0.43, 0, 0.8513], ["Br", "4i", 0.0589, 0, 0.7525], ["Br", "4i", 0.2232, 0, 0.1104], ["Br", "4i", 0.3432, 0, 0.4829]], "relaxed_in": "r²SCAN+rVV10", "starting_structure": "a calculated one from the Open Quantum Materials Database"}, "ground_state": {"method": "r²SCAN+rVV10", "program": "our DFT code", "energy_above_hull_meV_per_atom": 32, "magnetic_order_without_4f_moments": "none"}, "notes_on_the_results": {"notes": ["In 10²¹ V/m², Vzz comes out as +19.9 (asymmetry 0.49) at Tb. That isn't given as a value, since the 4f electrons are frozen as a round shell, which leaves out their own gradient.", "By Löwdin's projections, Br1's p orbital along the axis of Vzz holds 1.75 electrons, and the two across it 1.80 each on average; Br2's p orbital along the axis of Vzz holds 1.75 electrons, and the two across it 1.80 each on average; Br3's p orbital along the axis of Vzz holds 1.77 electrons, and the two across it 1.82 each on average. These counts move charge from anions to cations, so they compare only between sites with like neighbours, and to about 0.03 electron. In our tests an imbalance of under 0.2 electron followed the gradient poorly.", "Where the asymmetry is near 1, Vzz's sign and axis say little."]}, "run_times": {"this_property": ["Our DFT code, r²SCAN+rVV10 single point with electric field gradients (12 atoms, 120 k-points): 32 s on 16 vCPUs (Intel Xeon).", "Our DFT code, r²SCAN+rVV10 single point (12 atoms, 120 k-points): 33 s on 16 vCPUs (Intel Xeon).", "Together these used 17 vCPU-minutes."]}}